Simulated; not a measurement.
{"formula": "La2Ni3IrP4", "space_group": "P-4m2", "property": "plasma frequency and Fermi velocity", "method": {"name": "r²SCAN", "program": "The DFT code and BoltzTraP2 26.3.1", "known_error": "In our tests on 28 metals, its plasma frequencies missed the measured ones by 13% in the median and were mostly too high, most of all in the magnets Fe and FeSn, at 1.7 and 2.6 times the measured."}, "notes": ["BoltzTraP2 interpolated the bands from 840 irreducible k-points. The sums over the Fermi surface are at 300 K, without spin–orbit coupling. The plasma frequency is Drude's, unscreened. All electrons are taken to have one mean free path λ, which isn't calculated. Correlations that make electrons heavier are left out.", "These are the figures of the magnetic order that is given, and can change much with that order.", "The remaining notes are on the crystal's structure and ground state.", "r²SCAN can give a metal moments that are too large, or that the real one lacks, and can choose the wrong order."], "caution": "The crystal's structure or ground state is in some doubt; see the notes after the results.", "values": {"plasma_frequency_eV": 3.11, "rms_fermi_velocity_1e5_m_per_s": 4.71, "resistivity_times_mean_free_path_1e-16_ohm_m2": 26.1, "lowest_plasma_frequency_eV": 2.72, "highest_plasma_frequency_eV": 3.29, "resistivity_times_mean_free_path_along_best_axis_1e-16_ohm_m2": 22.6, "resistivity_times_mean_free_path_along_worst_axis_1e-16_ohm_m2": 37.9, "spin_polarisation_of_current_percent": 28}, "structure": {"cell": {"a": 4.1, "c": 9.435}, "sites": [["La", "2g", 0, 0.5, 0.2592], ["Ni", "1a", 0, 0, 0], ["Ni", "2g", 0, 0.5, 0.6085], ["Ir", "1b", 0.5, 0.5, 0], ["P", "1c", 0.5, 0.5, 0.5], ["P", "1d", 0, 0, 0.5], ["P", "2g", 0, 0.5, 0.8635]], "relaxed_in": "r²SCAN", "starting_structure": "a calculated one from the Alexandria database"}, "ground_state": {"method": "r²SCAN", "program": "dft", "energy_above_hull_meV_per_atom": 64, "magnetic_order": "ferromagnetic", "kind_of_order_is_decided_in_this_method": false}, "notes_on_the_results": {"notes": ["The plasma frequency is 3.29 eV in the ab plane and 2.72 along c, with a root mean square of 3.11.", "The resistivity times λ is 22.6 × 10⁻¹⁶ Ω m² in the ab plane and 37.9 along c, with a harmonic mean of 26.1.", "The mean plasma frequency is 2.49 eV for the majority spin and 1.86 eV for the minority spin, which add in squares. In these sums the two spins have 0.18 and 0.09 states per eV and atom, with root-mean-square velocities of 4.61 and 4.91 × 10⁵ m/s. With one relaxation time, the current's spin polarisation is 28%, in favour of the majority spin.", "The remaining notes are on the crystal's structure and ground state.", "The magnetic order is undecided, since the lowest states are too close to rank with confidence."]}, "run_times": {"this_property": ["r²SCAN single point with band energies, 8 runs (10 atoms, 576 k-points, spin-polarised): from 29 s (bands at 60 k-points) to 57 s (bands at 320 k-points) on 16 vCPUs (AMD EPYC), summing to 6.0 min.", "BoltzTraP2, band interpolation and Boltzmann transport, 4 runs (10 atoms): from 4 s (10 bands, 60 irreducible k-points) to 11 s (11 bands, 840 irreducible k-points) on 4 vCPUs (AMD EPYC), summing to 25 s.", "Together these used 97 vCPU-minutes."]}}